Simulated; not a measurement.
{"formula": "Dy", "space_group": "P6_3/mmc", "property": "the elastic constants, and the bulk, shear and Young's moduli", "method": {"name": "small strains, starting from the crystal as relaxed in LAK", "program": "VASP 6.6.1", "run_in": "LAK", "as_run": ["VASP strained the relaxed crystal, in LAK."], "in_general": "The cell is strained slightly along each independent direction, its atoms are relaxed, and the elastic constants are read from the stresses, in the ground state's own method and magnetic order. The moduli are Hill's means for a dense polycrystal at 0 K. They say how a perfect crystal gives at first, and nothing of when it yields or breaks. Our DFT code, VASP or ABINIT gives the forces and stresses, and our own scripts fit the constants to them. Outside our DFT code they also relax the atoms, and they correct VASP's stress for its cutoff.", "caveats": ["Our PAW files hold the 4f electrons of Dy in the core, as those of a trivalent ion, so its 4f moments and levels are left out unless a method treats that shell by name."]}, "notes": ["VASP strained the relaxed crystal, in LAK."], "structure": {"cell": {"a": 3.654, "c": 5.906}, "sites": [["Dy", "2c", "1/3", "2/3", 0.25]], "relaxed_in": "LAK", "starting_structure": "a measured one from the Crystallography Open Database"}, "values": {"bulk_modulus_in_GPa": 43, "shear_modulus_in_GPa": 30, "Young's_modulus_in_GPa": 74}, "notes_on_the_results": {"notes": ["Elastic constants in GPa (atoms relaxed under strains of about 2%, x along a and y in the plane of a and b): C₁₁ = 86.9, C₁₂ = 29.4, C₁₃ = 17.8, C₃₃ = 87.2, C₄₄ = 28.9.", "A polycrystal, by Hill's mean: bulk modulus 43.4 GPa, shear modulus 30.2 GPa, Young's modulus 73.6 GPa, Poisson's ratio 0.22."]}, "run_times": {"this_calculation": ["The learned potential PET-OMat, finite-difference Hessian to precondition DFT's relaxation, 5 runs (2 atoms): 1 to 12 s each on 4 vCPUs (AMD EPYC), summing to 25 s.", "VASP, LAK relaxation in a fixed cell for the elastic constants, 3 runs (2 atoms, 6,776 k-points, spin-polarised, 1 step): 2.3 to 3.5 min each on 16 vCPUs, summing to 8.6 min.", "VASP, LAK relaxation in a fixed cell for the elastic constants, 2 runs (2 atoms, 6,776 k-points, spin-polarised, 3 steps): 21 to 28 min each on 32 vCPUs (AMD EPYC).", "Together these used 29 vCPU-hours."]}}